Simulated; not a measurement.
{"formula": "Mn4ZnAlC2", "space_group": "P-6m2", "property": "magnetic ground state among collinear orders", "method": {"name": "r²SCAN", "program": "dft", "known_error": "On metals of V to Ni other than oxides and halides in our tests, it told rightly whether a magnet has a net moment or is an antiferromagnet in 82 of 96, made strong magnets' net moments 14% too large on average, and gave moments to 13 of 22 that have no magnetic order. Its competing phases and elements may have used any of our builds. Put on one zero, their energies agreed within 0.13 meV per atom in nine of ten, but about one magnetic run in fifty ended in another state."}, "notes": ["The moments are spins alone, and a site's is that within a sphere whose radius is about 0.4 of its atom's shortest bond.", "A label such as Mn1 counts that element's sites, in the structure's order.", "Plain r²SCAN's moments in the antiferromagnetic metals that we tested were about right where the measured ones are large, but 1 to 2 μB too high where those are about 2 μB or less. Plain r²SCAN also gives moments, small or large, to many metals that have no magnetic order."], "caution": "Some of these results are doubtful; see the notes after them.", "values": {"magnetic_order": "antiferromagnetic", "kind_of_order_is_decided_in_this_method": true, "net_moment_μB_per_formula_unit": 0.0, "site_moments_μB": {"Mn1": [2.41, -2.41], "Mn2": [2.54, -2.54], "C": [0.28, -0.28]}, "list_of_orders": [{"order": "spins opposed in none of the Mn1–Mn2 pairs at 2.73 Å, all of the Mn1–Mn1 pairs at 4.20 Å and none of the Mn2–Mn2 pairs at 4.23 Å", "energy_meV_per_magnetic_atom": -7.4}, {"order": "the ground state's order (spins opposed in none of the Mn1–Mn2 pairs at 2.73 Å, all of the Mn1–Mn1 pairs at 4.20 Å and all of the Mn2–Mn2 pairs at 4.23 Å)", "energy_meV_per_magnetic_atom": -5.9}, {"order": "parallel spins", "energy_meV_per_magnetic_atom": 0}, {"order": "spins opposed in all of the Mn1–Mn2 pairs at 2.73 Å, none of the Mn1–Mn1 pairs at 4.20 Å and none of the Mn2–Mn2 pairs at 4.23 Å", "energy_meV_per_magnetic_atom": 140}]}, "structure": {"cell": {"a": 2.874, "c": 12.755}, "sites": [["Mn", "2g", 0, 0, 0.335], ["Mn", "2h", "1/3", "2/3", 0.166], ["Zn", "1a", 0, 0, 0], ["Al", "1d", "1/3", "2/3", 0.5], ["C", "2i", "2/3", "1/3", 0.2496]], "relaxed_in": "r²SCAN", "starting_structure": "a calculated one, made by putting other elements into a structure from the Materials Project or the Crystallography Open Database and relaxing it with the learned potential PET-OMat"}, "ground_state": {"method": "r²SCAN", "program": "dft", "energy_above_hull_meV_per_atom": 11}, "notes_on_the_results": {"notes": ["By their coarse meshes of k-points, the list's energies can be several meV off.", "Spins are parallel out to 3.96 Å, and opposed in all of the Mn1–Mn1 pairs at 4.21 Å and in all of the Mn2–Mn2 pairs at 4.23 Å. The spins form (001) layers 2.2 to 4.2 Å apart, two up and two down.", "This is the lowest state found from 25 collinear starts. The list's distances and energies, per Mn, are from rougher runs with fewer k-points, on the structure relaxed from parallel spins. With the two compared states relaxed and with the full k-points, this state lies 8.4 meV per Mn below parallel spins. The order that is lowest in the list ends 0.8 meV per Mn above this one. The list leaves out further states, from +1.7 up."]}}